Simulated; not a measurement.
{"property": "core-level binding energies and their shifts (XPS)", "surface": "bare monoclinic HfO₂(001)", "species": "MeOH (methanol), adsorbed whole. Its O is bonded to 2 Hf of the surface. It donates 1 hydrogen bond.", "structure_from": "r²SCAN+rVV10 in our DFT code relaxed it, after a search with a learned potential. It's the lowest structure found in which the adsorbate stays whole, but the search also met a lower product of a reaction. In that functional it lies at -1.81 eV from the clean slab and the free adsorbate.", "series": ["Core levels after adsorption of water and the alcohols, ROH, on bare monoclinic HfO₂(001), changing the group R", "Core levels after adsorption of MeOH on bare HfO₂, changing its form and face", "Core levels after adsorption of MeOH on monoclinic HfO₂(001), changing how the surface is ended"], "slab": "The slab was cut from the bulk crystal, with 4 trilayers, of which the lowest is held. Its back is bare and relaxed. Here its cell has 65 O, 32 Hf, C and 4 H in all, on 1.06 nm², which makes 0.95 of the added species per nm². The clean face is metastable, as a rearranged form of a slab of 96 atoms lies about 0.4 eV lower in r²SCAN+rVV10.", "definition": "A binding energy is the energy that takes one electron out of that atom's core shell, with the other electrons relaxed and the nuclei held, as in the main line of an X-ray photoelectron spectrum (XPS). It counts from the clean face's vacuum level, with the substrate's own lines held where they are on the clean face, as spectra are aligned in practice. A measured spectrum counts from the sample's Fermi level, and so lies several eV lower, so it's the distances between the lines here, the substrate's included, that compare with one. A shift is this line less the other, so that a positive one is a higher binding energy. Its initial-state part is the change in the depth of the shell's Kohn–Sham level without a hole, and its final-state part is the rest, which is negative where the hole is better screened. Satellites, multiplets and vibrations are left out.", "method": "Plane-wave PAW DFT in VASP 6.6.1, in r²SCAN, HSE06 and PBEsol, all on that one structure, with a cutoff of 450 eV, real-space projectors, Gaussian smearing of 0.05 eV, the Γ point, and the Coulomb kernel cut off across the vacuum. The PAW files are O, Hf_sv_GW, C and H. Each energy is the difference of two self-consistent total energies, with and without the hole (ΔSCF). The hole is spherical and has no spin, and the rest of the core is frozen. The runs have no spin. The electron leaves the slab. Our own classical correction turns the thin slab, with a hole in every cell, into a thick solid with one hole. It treats the hole as a charge in a layered dielectric (after Komsa and Pasquarello, Phys. Rev. Lett. 110, 095505, 2013), whose permittivity is the slab's own answer to a field in r²SCAN. With a hole the bands' fillings are held, with few or no empty bands, so VASP's warnings of too few bands and of their order are expected. The energy is minimised until a step gains under 3 meV, or for at most 16 steps (twice, if those still gain over 30), in PBEsol from the ground state's orbitals, and then in each other functional from the last one's. That aims at the state which grows out of the ground state, though where the hole pulls an empty level down, electrons can drift into it. Charges are Bader's, from critic2, and count the hole's own. They're only a rough guide to a shift, since a hole makes its atom's basin swell, and the border between two atoms of one element moves easily. So a species' gain of Bader electrons overstates what the hole draws from the slab, most of all where its atom is bonded to the surface. A bond here is a distance within about 0.4 Å of the sum of two covalent radii.", "scale": "The calculation gives only differences, so each functional is made to match one measured line of each element, which no shift depends on: O 1s at 539.9 eV in H2O gas (as given by Ozaki et al., 2016); C 1s at 290.84 eV in CH4 gas (as given by Wang and Chong, 2025); Hf 4f7/2 at 14.2 eV from the Fermi level in hafnium (as given by the X-Ray Data Booklet), with HSE06 made to match r²SCAN on HfCl4 gas instead. ", "known_errors": "Our lab check was on OH, water and small molecules on oxides, half of them on TiO₂. r²SCAN missed 14 measured shifts between two lines of one element in one sample by 0.30 eV on average, or 11% of their mean size (HSE06 by 0.31 eV and PBEsol by 0.29 eV), and by 1.1 at most, and had the right sign in 14 of the 14 of 0.2 eV or more. It missed 4 distances between lines of unlike elements by 0.34 eV on average, or 0.16% (HSE06 by 0.26 eV and PBEsol by 0.53 eV), and by 0.5 at most. That met our own marks. It had no case like this one, with such a species on this sort of substrate, so these values' errors may be larger. A transition metal's own line in a compound is less sure: r²SCAN missed 6 measured shifts of Ti, Cr, Fe and Co between gases by 0.45 eV on average, or 18% (HSE06 by 0.30 eV). The scale of Hf is set in a metallic crystal, and carries over to other materials less well. On such scales r²SCAN's binding energies of gases were off from measurements by -0.1 to +0.1 eV for Sn, -1.2 to -0.3 eV for Ti, -1.1 to -0.3 eV for Cr, +0.3 to +0.4 eV for Fe and +0.2 to +0.9 eV for Co (at most 0.3%), and no other element was tested. A distance between such a line and another element's has that error too, and shifts between like compounds should be surer. On the molecules by which we chose the PAW files, r²SCAN's shifts differed on average from those of all-electron PySCF, whose whole core relaxes, by 0.03 eV for O (2%; 8 molecules; 0.05 eV in the final-state part alone), 0.05 eV for C (1%; 10 molecules; 0.03 eV in the final-state part alone) and 0.04 eV for Hf (2%; 3 molecules; 0.25 eV in the final-state part alone). In tests on a few insulators and semiconductors, a line moved by 0.03 eV on average and 0.16 at most with the holes twice as far apart, at the same coverage (21 holes, in PBEsol); by 0.03 eV on average and 0.10 at most with a thicker slab (9 holes, in PBEsol); by 0.01 eV on average and 0.08 at most with a finer k-mesh (15 holes, in PBEsol); by 0.03 eV on average and 0.13 at most with a cutoff of 600 eV and exact projectors (9 holes, in r²SCAN). Between our thin slabs of one compound, the distance of the substrate's own lines from each other varies by up to about 0.4 eV (0.7 in SrTiO₃). No shift of a surface species from a free molecule was checked against measurements, and such a one also has the error of the face's vacuum level. The lines are for this coverage, and include the field of the species in the other cells. In three PBEsol tests outside metals, a quarter of the coverage moved a line by 0.14 to 0.37 eV, or 14 to 27% of the species' change to the vacuum level. A line also depends on its structure: bonds 0.02 Å shorter moved one molecule's Hf 4f by 0.22 eV.", "substrate": {"about": "Its own lines are of a hole on one atom near the clean slab's middle, which is only 5 Å under its outermost atoms, moved by their initial-state shifts to the mean of that element's atoms there.", "binding_energy_eV": {"Hf 4f7/2": {"r²SCAN": 22.11, "HSE06": 22.1, "PBEsol": 21.76}, "O 1s": {"r²SCAN": 536.05, "HSE06": 536.04, "PBEsol": 536.18}}, "standard_deviation_of_those_atoms'_levels_in_r²SCAN_eV": {"Hf": 0.02, "O": 0.19}, "electronic_permittivity_in_the_slab's_middle_in_r²SCAN": 4.2, "change_of_the_vacuum_level_from_the_clean_face's_in_r²SCAN_eV": -0.74}, "lines": [{"line": "O 1s", "atom": "O1", "which_is": "O in MeOH, bonded to H and C, and to 2 Hf of the surface", "atoms_like_it_with_itself": 1, "bond_lengths_ang": {"H": [1.02], "C": [1.45], "surface Hf": [2.31, 2.46]}, "hydrogen_bonds": ["donated to O, 1.62 Å from the H"], "height_over_the_clean_face's_outermost_heavy_atom_ang": 0.7, "binding_energy_eV": {"r²SCAN": 539.39, "HSE06": 539.41, "PBEsol": 539.41}, "shifts": [{"from": "the substrate's own line", "eV": {"r²SCAN": 3.35, "HSE06": 3.36, "PBEsol": 3.22}, "initial-state_part_in_r²SCAN_eV": 2.16, "final-state_part_in_r²SCAN_eV": 1.19}, {"from": "free MeOH's O bonded to H and C", "eV": {"r²SCAN": 0.29, "HSE06": 0.31, "PBEsol": 0.23}, "initial-state_part_in_r²SCAN_eV": 2.68, "final-state_part_in_r²SCAN_eV": -2.39}], "in_r²SCAN": {"bader_charge_without_and_with_the_hole_e": [-1.28, -0.8], "species'_gain_of_bader_electrons_with_the_hole": 0.24, "correction_for_the_hole's_images_already_included_eV": 3.16}}, {"line": "C 1s", "atom": "C2", "which_is": "C in MeOH, bonded to 3 H and O", "atoms_like_it_with_itself": 1, "bond_lengths_ang": {"H": [1.08, 1.09, 1.09], "O": [1.45]}, "height_over_the_clean_face's_outermost_heavy_atom_ang": 1.9, "binding_energy_eV": {"r²SCAN": 292.52, "HSE06": 292.58, "PBEsol": 292.4}, "shifts": [{"from": "free MeOH's C bonded to 3 H and O", "eV": {"r²SCAN": 0.02, "HSE06": 0.06, "PBEsol": -0.08}, "initial-state_part_in_r²SCAN_eV": 1.48, "final-state_part_in_r²SCAN_eV": -1.46}], "in_r²SCAN": {"bader_charge_without_and_with_the_hole_e": [0.44, -0.61], "species'_gain_of_bader_electrons_with_the_hole": 0.17, "correction_for_the_hole's_images_already_included_eV": 3.37}}, {"line": "Hf 4f7/2", "atom": "Hf3", "which_is": "surface Hf bonded to 6 O, and to O of the species", "atoms_like_it_with_itself": 1, "bond_lengths_ang": {"O": [1.98, 2.01, 2.13, 2.14, 2.16, 2.64], "species O": [2.46]}, "height_over_the_clean_face's_outermost_heavy_atom_ang": -1.1, "binding_energy_eV": {"r²SCAN": 22.23, "HSE06": 22.23, "PBEsol": 21.87}, "shifts": [{"from": "the substrate's own line", "eV": {"r²SCAN": 0.12, "HSE06": 0.13, "PBEsol": 0.11}, "initial-state_part_in_r²SCAN_eV": -0.02, "final-state_part_in_r²SCAN_eV": 0.14}], "in_r²SCAN": {"bader_charge_without_and_with_the_hole_e": [2.6, 2.74], "correction_for_the_hole's_images_already_included_eV": 2.85}}, {"line": "Hf 4f7/2", "atom": "Hf4", "which_is": "surface Hf bonded to 5 O, and to O of the species", "atoms_like_it_with_itself": 1, "bond_lengths_ang": {"O": [1.99, 2.01, 2.06, 2.11, 2.32], "species O": [2.31]}, "height_over_the_clean_face's_outermost_heavy_atom_ang": -0.8, "binding_energy_eV": {"r²SCAN": 22.23, "HSE06": 22.23, "PBEsol": 21.88}, "shifts": [{"from": "the substrate's own line", "eV": {"r²SCAN": 0.11, "HSE06": 0.13, "PBEsol": 0.12}, "initial-state_part_in_r²SCAN_eV": -0.06, "final-state_part_in_r²SCAN_eV": 0.17}], "in_r²SCAN": {"bader_charge_without_and_with_the_hole_e": [2.62, 2.75], "correction_for_the_hole's_images_already_included_eV": 2.86}}], "agreement_of_the_functionals": {"shifts_whose_sign_they_agree_on": 4, "shifts_whose_sign_they_disagree_on": 0, "other_shifts_within_0.1_eV_of_zero_in_one_or_more": 1, "their_mean_span": "0.08 eV, or 10% of the shifts' mean size"}, "clean_face's_top_atoms'_binding_energies_in_r²SCAN_eV": ["O bonded to 2 Hf, 0.3 Å deep: 535.15", "Hf bonded to 5 O, 0.9 Å deep: 22.14", "Hf bonded to 6 O, 1.1 Å deep: 21.97", "O bonded to 3 Hf, 1.7 Å deep: 536.33", "O bonded to 4 Hf, 2.0 Å deep: 536.36", "O bonded to 4 Hf, 2.6 Å deep: 536.13"], "structure": {"about": "In Å, with z along the outward normal. The atoms with lines are numbered, and the rest of the species and the slab's nearest atoms follow.", "cell_ang": [[10.179, 0.0, 0.0], [0.0, 10.368, 0.0], [0.0, 0.0, 23.0]], "atoms": ["O1 0.00 0.00 0.00", "C2 -0.59 0.38 1.27", "Hf3 -1.40 -1.03 -1.75", "Hf4 1.01 1.42 -1.52", "H -1.32 -0.37 1.56", "H 0.20 0.46 2.01", "H -1.08 1.34 1.11", "H 0.28 -0.98 0.02", "O -0.16 -2.40 -0.64", "O -2.68 0.24 -0.93", "O 2.24 2.77 -2.29", "O -2.78 -2.38 -2.31", "O -0.22 2.77 -0.66", "O 0.22 -0.06 -2.73", "O 2.66 0.21 -0.99", "O -2.13 -0.32 -3.63", "O -0.13 2.46 -3.25", "O -0.08 -2.74 -3.26", "Hf 1.02 -3.71 -1.58", "Hf -3.70 -1.56 -4.14", "Hf 1.36 3.59 -4.11", "O 2.29 -2.44 -2.35", "O 2.98 -0.40 -3.70", "Hf -0.89 1.02 -4.51", "Hf -1.36 4.01 -1.78"]}, "run_times": ["the ground state of a slab in VASP, in PBEsol and then r²SCAN and then HSE06, with its answer to a field (102 atoms): 1,969 s on 16 vCPUs (AMD EPYC).", "a core hole of a slab in VASP, in PBEsol and then r²SCAN and then HSE06, 4 runs (102 atoms): 896 to 1,523 s each on 16 vCPUs (AMD EPYC, Intel Xeon)."]}